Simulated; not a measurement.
{"formula": "Ca2CuUS5", "space_group": "Cmc2_1", "property": "electric field gradients and quadrupole couplings", "method": {"name": "r²SCAN", "program": "dft", "known_error": "In our tests on 74 crystals, none a known magnet or with a U, 83 quadrupole couplings lay typically 10% from the measured ones, but small ones can be far off, and in four salts with nearly degenerate d orbitals Fe's Mössbauer splittings were mostly 1.6 to 3 times too large."}, "notes": ["The gradients are for atoms at rest. Vzz is the tensor's principal value of largest size. A coupling is the size of eQVzz/h, for the isotope's tabulated quadrupole moment Q (Stone, IAEA, INDC(NDS)-0833, 2021). A site's number counts its element's sites in the structure's order.", "Spin–orbit coupling is left out, which can move the gradients at and beside U. In our tests it moved some heavy elements' by next to nothing, and Bi's in Bi₂Se₃ by over half.", "The gradients are those of the magnetic state, whose order, uneven filling of the orbitals or slight distortion can give a site a gradient or an asymmetry that the structure's symmetry forbids. Where it makes a site's atoms differ, the largest is given. An NQR line leaves out the hyperfine field of that order, which would split it.", "The remaining notes are on the crystal's structure and ground state.", "A partly filled 5f shell has several states in r²SCAN, and a calculation can end in one that is up to 0.1 eV per atom above the lowest, with another gap and another ranking of the magnetic orders.", "The ground state's moments on uranium are the spins alone, without the orbital moments that spin–orbit coupling brings. The real moments on uranium, and their order, may be quite different, or they may vanish.", "r²SCAN puts the filled 5f levels of uranium too high and the empty ones too low, so the real gap may be much wider than r²SCAN's.", "With spin–orbit coupling a gap in r²SCAN is usually too narrow, so it needn't be nearer the real one than the gap without.", "r²SCAN can choose the wrong magnetic order, or give one to a crystal that really has none."], "caution": "Some of these results are doubtful; see the notes after them.", "values": {"sites": {"Ca1": {"Vzz_1e21_V_per_m2": 3.06, "asymmetry": 0.08, "isotope": "43Ca", "quadrupole_coupling_size_MHz": 3.02, "highest_NQR_line_MHz": 0.647}, "Ca2": {"Vzz_1e21_V_per_m2": 3.16, "asymmetry": 0.03, "isotope": "43Ca", "quadrupole_coupling_size_MHz": 3.11, "highest_NQR_line_MHz": 0.667}, "Cu": {"Vzz_1e21_V_per_m2": 3.37, "asymmetry": 0.93, "Vzz_axis": "at 14° to its shortest bond (to S)", "isotope": "63Cu", "quadrupole_coupling_size_MHz": 17.9, "highest_NQR_line_MHz": 10.2}, "U": {"Vzz_1e21_V_per_m2": null}, "S1": {"Vzz_1e21_V_per_m2": 3.97, "asymmetry": 0.59, "isotope": "33S", "quadrupole_coupling_size_MHz": 6.67, "highest_NQR_line_MHz": 3.52}, "S2": {"Vzz_1e21_V_per_m2": 0.34, "asymmetry": 0.42, "isotope": "33S", "quadrupole_coupling_size_MHz": 0.577, "highest_NQR_line_MHz": 0.297}, "S3": {"Vzz_1e21_V_per_m2": 2.86, "asymmetry": 0.11, "isotope": "33S", "quadrupole_coupling_size_MHz": 4.8, "highest_NQR_line_MHz": 2.41}, "S4": {"Vzz_1e21_V_per_m2": 0.77, "asymmetry": 0.41, "isotope": "33S", "quadrupole_coupling_size_MHz": 1.28, "highest_NQR_line_MHz": 0.66}, "S5": {"Vzz_1e21_V_per_m2": 3.81, "asymmetry": 0.14, "isotope": "33S", "quadrupole_coupling_size_MHz": 6.39, "highest_NQR_line_MHz": 3.21}}}, "structure": {"cell": {"a": 3.978, "b": 16.036, "c": 13.15}, "sites": [["Ca", "4a", 0, 0.0832, 0], ["Ca", "4a", 0, 0.0902, 0.2947], ["Cu", "4a", 0, 0.4184, 0.2464], ["U", "4a", 0, 0.214, 0.6344], ["S", "4a", 0, 0.0549, 0.6535], ["S", "4a", 0, 0.2728, 0.0016], ["S", "4a", 0, 0.2775, 0.2696], ["S", "4a", 0, 0.3758, 0.6451], ["S", "4a", 0, 0.4986, 0.3908]], "relaxed_in": "r²SCAN", "starting_structure": "a calculated one from the Alexandria database"}, "ground_state": {"method": "r²SCAN", "program": "dft", "energy_above_hull_meV_per_atom": 46, "magnetic_order": "antiferromagnetic"}, "notes_on_the_results": {"notes": ["In 10²¹ V/m², Vzz comes out as +25.7 (asymmetry 0.15) at U. That isn't given as a value, since the f shell may be partly filled, and this calculation can't be relied on for which of its orbitals are filled.", "By Löwdin's projections, Cu's d orbitals hold 9.72 electrons, and dxy + dx²−y² − (dxz + dyz)/2 − dz² is +0.03, with z along the axis of Vzz. These counts move charge from anions to cations, so they compare only between sites with like neighbours, and to about 0.03 electron. A positive imbalance makes Vzz more positive, but uneven p orbitals, which aren't counted, often outweigh it.", "Where the asymmetry is near 1, Vzz's sign and axis say little.", "The remaining notes are on the crystal's structure and ground state.", "The ground state's band edges weren't searched for again with spin–orbit coupling, so its gap with that may be too wide."]}, "run_times": {"this_property": ["r²SCAN single point with electric field gradients (36 atoms, 72 k-points, spin-polarised): 3.2 min on 16 vCPUs (Intel Xeon).", "r²SCAN single point (36 atoms, 72 k-points, spin-polarised): 4.2 min on 16 vCPUs (Intel Xeon).", "Together these used 2.0 vCPU-hours."]}}